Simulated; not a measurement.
{"property": "binding energies and charge levels of a defect pair", "host": "4H-SiC", "formula": "SiC", "space_group": "P6_3mc", "defect": "C on a site of Si next to Ga on a site of Si", "symbol": "C_Si–Ga_Si", "method": "The defects' values and the gaps are calculated by DFT, and not measured. The main ones are the hybrid HSE06's, with r²SCAN's beside them where those were obtained. The program is the DFT code, a plane-wave PAW code, at 420 eV, with one mean-value k-point in each supercell. In every functional the cell is held at r²SCAN's lattice, and the host's sites and the distances between them are r²SCAN's. At each charge r²SCAN relaxed many starts in the small cell (sites, bonds made or broken, spins and random moves), and the best of those in the main cell. HSE06 then relaxed the best few at the charges that might be stable, with further starts where a carrier might settle on one atom. In the main cell the lowest states' energies add r²SCAN's change from that k-point to a 2×2×2 mesh. Charged cells have Kumagai and Oba's correction (Phys. Rev. B 89, 195205), by our own code, with the static permittivity. Band edges are the perfect crystal's in the same functional, a hybrid's from a coarse mesh plus r²SCAN's change to a fine one, and they aren't shifted to the measured gap. As a check of the size, r²SCAN's lowest structures were relaxed again in the large cell. There is no spin–orbit coupling, dispersion term or vibrational energy. Each run's spin is collinear and fixed. Open shells with no net spin were tried only on dangling bonds in a covalent crystal, or where some moments had turned over by themselves. Holes on separate anions were mostly tried only with parallel spins, so their net spin is undecided.", "known_error": "Against 60 measured levels of pairs, most of them in Si and none a deep one in an oxide, this method's HSE06 missed by 0.09 eV on average and by at most 0.42, so close levels or spins may be in the wrong order, and 14 of the 60 came out metastable or at or beyond a band's edge. Against 18 measured binding energies HSE06 missed by 0.21 eV on average and by at most 0.74, nearly always binding too strongly. Other functionals' values weren't checked against measurements. Levels in wide-gap oxides and nitrides are probably less sure, since they move with the share of exact exchange. The large cell moved about 95% of r²SCAN's levels and bindings by 0.09 eV or less, though it tends to move a layered host's further. Searching 61 defects again, with three times the random moves, found a lower state in HSE06 for 5 of them, by 0.2 to 0.5 eV, and at 7 of 183 stable charges.", "definitions": "The two parts are nearest neighbours of their kinds of site, and an interstitial lies beside its partner or on an atom beside it. A binding energy is the separate parts' energy less the pair's, so it's positive where they attract. At a fixed charge the parts share it in the cheapest way that their counted states allow, which may leave a hole (h⁺) or an electron (e⁻) to the crystal. At a given Fermi level each has its own stable charge, and electrons come and go at that level. A neutral defect is the lowest of its neutral state and its charged ones with their carriers given to the crystal, at the band's edge or self-trapped. Each charge has the lowest sites, shape and spin that were found for it, so a level may join states on unlike sites. Levels are thermodynamic. Stable charges, structures and unlabelled values are HSE06's. A level at or just beyond an edge is of a localised state, and may lie inside the real gap, above all where HSE06's is too narrow. Another functional's values are for the same charges, from its own valence band, and may lie outside its own gap. They're left out where no such state was obtained in it, or its lowest isn't counted. A state isn't counted if a carrier has over 30% of its weight spread on the far half of the atoms, so shallow, hydrogen-like levels are missing, and such a donor or acceptor shows as charged across the gap. Nor is one in which the host breaks down at an extreme charge, by joining its anions with more holes than the parts bring or by further atoms leaving their sites, though most that have a milder charge's shape do count, as do most pairs with v_O at +2. Such states weren't searched in full. A state's energy is its cell's less the perfect cell's, with its electrons exchanged at the valence band's top and no reservoir for its atoms. Its nearest atoms are in Å from its middle. An atom's moment is the spin in its share of the cell, which can be a neighbour's dangling bond's. A small v is a vacancy.", "notes_with_values_in_HSE06_unless_they_name_another_method": [], "band_gap_eV": {"HSE06": 3.14, "r2SCAN": 2.6}, "binding_energies": {"at_fixed_charge": [{"reaction": "C_Si(0) + Ga_Si(0) → C_Si–Ga_Si(0)", "binding_eV": {"HSE06": 0.29, "r2SCAN": 0.17}}, {"reaction": "C_Si(0) + Ga_Si(-1) → C_Si–Ga_Si(-1)", "binding_eV": {"HSE06": 0.07, "r2SCAN": 0.06, "r2SCAN_in_the_large_cell": 0.06}}], "by_fermi_level_in_HSE06": [{"fermi_level": "the valence band's top", "reaction": "C_Si(0) + Ga_Si(0) → C_Si–Ga_Si(0)", "binding_eV": {"HSE06": 0.29}}, {"fermi_level": "mid-gap", "reaction": "C_Si(0) + Ga_Si(-1) → C_Si–Ga_Si(-1)", "binding_eV": {"HSE06": 0.07}}, {"fermi_level": "the conduction band's bottom", "reaction": "C_Si(0) + Ga_Si(-1) → C_Si–Ga_Si(-1)", "binding_eV": {"HSE06": 0.07}}], "between_neutral_defects_in_HSE06": {"binding_eV": {"HSE06": 0.29}, "with_their_carriers_in_the_crystal": []}, "further_apart_in_r2SCAN": {"charge": -1, "about": "Some pairings beyond nearest neighbours, on the nearest pair's kinds of site, each relaxed once at its spin, with no search. A negative energy means that it's bound more strongly.", "pairings": [{"sites_apart_Å": 4.36, "energy_above_the_nearest_pair_eV": {"r2SCAN": 0.06}}, {"sites_apart_Å": 4.36, "energy_above_the_nearest_pair_eV": {"r2SCAN": 0.07}}, {"sites_apart_Å": 4.36, "energy_above_the_nearest_pair_eV": {"r2SCAN": 0.08}}, {"sites_apart_Å": 4.36, "energy_above_the_nearest_pair_eV": {"r2SCAN": 0.09}}]}}, "stable_charges_in_HSE06": [0, -1], "charge_transition_levels": [{"transition": "(0/-1)", "above_valence_band_eV": {"HSE06": 0.45, "r2SCAN": 0.22, "r2SCAN_in_the_large_cell": 0.17}, "below_conduction_band_in_HSE06_eV": 2.69}], "parts_alone": {"C_Si": {"stable_charges_in_HSE06": [0], "charge_transition_levels": []}, "Ga_Si": {"stable_charges_in_HSE06": [0, -1], "charge_transition_levels": [{"transition": "(0/-1)", "above_valence_band_eV": {"HSE06": 0.23, "r2SCAN": 0.11}, "below_conduction_band_in_HSE06_eV": 2.91}]}}, "states": [{"method": "HSE06, with r²SCAN's change to the finer mesh in its energy", "charge": 1, "stable_for_fermi_levels_eV": null, "net_spin_μB": 2, "structure": "One C lies on a 4-fold site of Si, with 4 C at 1.59 to 1.67 Å. One Ga lies on a 4-fold site of Si, with 4 C at 1.96 to 2.12 Å. Those two atoms are 3.11 Å apart. Its largest moments, in μB, are 0.39 on C, 0.23 on C and 0.20 on C.", "energy_eV": {"HSE06": -2754.977}, "of_which_Kumagai_Oba_correction_eV": 0.099}, {"method": "HSE06, with r²SCAN's change to the finer mesh in its energy", "charge": 0, "stable_for_fermi_levels_eV": [0.0, 0.45], "net_spin_μB": 1, "structure": "One C lies on a 4-fold site of Si, with 4 C at 1.59 to 1.68 Å. One Ga lies on a 4-fold site of Si, with 4 C at 1.97 to 2.20 Å. Those two atoms are 3.15 Å apart. Its largest moments, in μB, are 0.44 on C.", "energy_eV": {"HSE06": -2755.129}, "of_which_Kumagai_Oba_correction_eV": 0, "nearest_atoms": ["C 0.00 -0.92 -1.28", "Ga 0.00 0.92 1.28", "C -0.01 -1.06 0.31", "C 1.36 -0.13 -1.82", "C -1.36 -0.13 -1.82", "C 0.00 -2.50 -1.84", "C 1.63 1.79 0.59", "C -1.63 1.78 0.59", "C 0.00 0.86 3.25"], "next_state_found": {"method": "HSE06, with r²SCAN's change to the finer mesh in its energy", "higher_by_eV": {"HSE06": 0.17}, "net_spin_μB": 1, "structure": "One Ga lies on a 4-fold site of Si, with 4 C at 1.96 to 2.06 Å. One C lies on a 4-fold site of Si, with 4 C at 1.62 to 1.68 Å. Those two atoms are 3.01 Å apart. Its largest moments, in μB, are 0.20 on C and 0.18 on C."}}, {"method": "HSE06, with r²SCAN's change to the finer mesh in its energy", "charge": -1, "stable_for_fermi_levels_eV": [0.45, 3.14], "net_spin_μB": 0, "structure": "One Ga lies on a 4-fold site of Si, with 4 C at 1.98 to 2.04 Å. One C lies on a 4-fold site of Si, with 4 C at 1.62 to 1.68 Å. Those two atoms are 3.05 Å apart.", "energy_eV": {"HSE06": -2754.679}, "of_which_Kumagai_Oba_correction_eV": 0.203, "nearest_atoms": ["Ga 0.75 0.44 -1.25", "C -0.75 -0.44 1.25", "C 0.59 0.34 0.77", "C -0.77 -0.44 2.91", "C -0.76 -2.01 0.67", "C -2.12 0.35 0.67", "C -0.84 -0.49 -1.99", "C 2.40 -0.48 -1.96", "C 0.78 2.32 -1.96"]}, {"method": "HSE06, with r²SCAN's change to the finer mesh in its energy", "charge": -2, "stable_for_fermi_levels_eV": null, "net_spin_μB": 1, "structure": "One C lies 0.51 Å from a 4-fold site of Si, with 3 C at 1.54 to 1.58 Å. One Ga lies on a 4-fold site of Si, with 4 C at 1.98 to 2.04 Å. Those two atoms are 3.07 Å apart. Its largest moments, in μB, are 0.51 on C.", "energy_eV": {"HSE06": -2750.453}, "of_which_Kumagai_Oba_correction_eV": 0.733}], "search": {"charges_tried": [-3, -2, -1, 0, 1, 2, 3], "r2SCAN_relaxations_in_the_small_cell": 334, "r2SCAN_relaxations_in_the_main_cell": 31, "HSE06_relaxations": 10}, "host_crystal": {"lattice": "relaxed in r²SCAN", "primitive_cell_Å": ["3.0775 0.0000 0.0000", "-1.5388 2.6652 0.0000", "0.0000 0.0000 10.0765"], "atoms_Å": ["Si 0.0000 0.0000 10.0762", "Si 0.0000 0.0000 5.0380", "Si 0.0000 1.7768 2.5194", "Si 1.5388 0.8884 7.5577", "C 0.0000 0.0000 1.8885", "C 0.0000 0.0000 6.9268", "C 0.0000 1.7768 4.4143", "C 1.5388 0.8884 9.4526"], "static_permittivity_in_r2SCAN_xx_yy_zz": [9.7, 9.7, 10.4], "supercells": {"small": {"atoms": 96, "nearest_image_Å": 10.7}, "main": {"atoms": 160, "nearest_image_Å": 12.3, "matrix": [[0, 4, 0], [2, -1, -1], [-5, -2, 0]], "k_point": [0.188, 0.145, 0.25]}, "large": {"atoms": 320, "nearest_image_Å": 15.9}}}, "run_times": ["search of many r²SCAN relaxations, four at a time, in the small cell, 10 runs (96 atoms): 573 to 876 s each on 16 vCPUs (AMD EPYC).", "r²SCAN relaxation, in the main cell, 36 runs: 28 to 128 s each on 8 vCPUs (AMD EPYC, Intel Xeon).", "HSE06 band edges, in the primitive cell (8 atoms): 8 s on 32 vCPUs (AMD EPYC).", "r²SCAN band edges, in the primitive cell, 2 runs (8 atoms): 6 to 10 s each on 32 vCPUs (AMD EPYC).", "HSE06 relaxation, in the main cell, 11 runs: 5 to 14 s each on one H100.", "r²SCAN single point, in the main cell on 2×2×2 k-points, 23 runs: 32 to 153 s each on 16 vCPUs (AMD EPYC, Intel Xeon).", "r²SCAN single point, in the main cell, 7 runs: 26 to 52 s each on 8 vCPUs (AMD EPYC, Intel Xeon).", "r²SCAN relaxation, in the large cell: 31 s on 32 vCPUs (AMD EPYC).", "r²SCAN relaxation, in the large cell, 3 runs: 4 to 8 s each on one H100."]}